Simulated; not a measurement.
{"formula": "HfPt2Ag", "space_group": "P4/mmm", "property": "plasma frequency and Fermi velocity", "method": {"name": "r²SCAN", "program": "The DFT code and BoltzTraP2 26.3.1", "known_error": "In our tests on 28 metals, its plasma frequencies missed the measured ones by 13% in the median and were mostly too high, most of all in the magnets Fe and FeSn, at 1.7 and 2.6 times the measured."}, "notes": ["BoltzTraP2 interpolated the bands from 288 irreducible k-points. The sums over the Fermi surface are at 300 K, without spin–orbit coupling. The plasma frequency is Drude's, unscreened. All electrons are taken to have one mean free path λ, which isn't calculated. Correlations that make electrons heavier are left out."], "structure": {"cell": {"a": 3.437, "c": 5.744}, "sites": [["Hf", "1a", 0, 0, 0], ["Pt", "2h", 0.5, 0.5, 0.249], ["Ag", "1b", 0, 0, 0.5]], "relaxed_in": "r²SCAN", "starting_structure": "a calculated one from the Alexandria database"}, "values": {"plasma_frequency_eV": 5.09, "rms_fermi_velocity_1e5_m_per_s": 8.19, "resistivity_times_mean_free_path_1e-16_ohm_m2": 15.8, "lowest_plasma_frequency_eV": 3.76, "highest_plasma_frequency_eV": 5.64, "resistivity_times_mean_free_path_along_best_axis_1e-16_ohm_m2": 12.8, "resistivity_times_mean_free_path_along_worst_axis_1e-16_ohm_m2": 30.4}, "ground_state": {"method": "r²SCAN", "program": "dft", "energy_above_hull_meV_per_atom": 61, "magnetic_order": "none"}, "notes_on_the_results": {"notes": ["The plasma frequency is 5.64 eV in the ab plane and 3.76 along c, with a root mean square of 5.09. On their own k-mesh, these sums have 0.25 states per eV and atom at the Fermi level.", "The resistivity times λ is 12.8 × 10⁻¹⁶ Ω m² in the ab plane and 30.4 along c, with a harmonic mean of 15.8."]}, "run_times": {"this_property": ["r²SCAN single point with band energies, 3 runs (4 atoms, 640 k-points): from 10 s (bands at 115 k-points) to 18 s (bands at 320 k-points) on 4 vCPUs (AMD EPYC), summing to 39 s.", "BoltzTraP2, band interpolation and Boltzmann transport, 2 runs (4 atoms, 2 bands): 7 s (115 irreducible k-points) and 9 s (288 irreducible k-points) on 4 vCPUs (AMD EPYC).", "Together these used 3.7 vCPU-minutes."]}}